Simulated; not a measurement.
{"formula": "RbDyMgTe3", "space_group": "Cmcm", "property": "relaxed structure and formation energy", "method": {"name": "r²SCAN+rVV10", "program": "our DFT code"}, "notes": ["A learned potential took the relaxation's first steps, and DFT finished it. No distortion of lower symmetry was looked for, except any that an order of spins or orbitals brings, so the crystal may be unstable against one.", "The values with spin–orbit coupling rest on a further run, with no atom moved. All the others leave it out. In our tests on six compounds, our DFT code and VASP differed by 0.01 eV per atom on average in the coupling's effect on the formation energy.", "The hull is built from a list of measured and predicted phases of these elements, in the same method. Most of those were relaxed by a learned potential and then loosely by DFT, which in a few left the potential's cell as it was.", "A label such as Te1 counts that element's sites, in the structure's order.", "The formation energy is relative to bcc Rb, hcp Dy (taken without spin, though weak 5d moments would lower that metal by about 20 meV per atom in r²SCAN with 4f frozen), hcp Mg and trigonal Te.", "Our list of phases has no other structure of this formula, so none was compared.", "Dy is calculated as trivalent, with its 4f electrons held in the core, so their moment and levels are left out. Its PAW file is pslibrary's, regenerated with an added f projector that was set by agreement with VASP.", "Holding 4f in the core leaves false steps in formation energy from one lanthanide to the next. The energy above the hull mostly cancels these steps. A frozen 4f shell overstates the lanthanides' contraction. In our r²SCAN tests against measured cells, insulators' volumes were typically 2% too large with Pr or Nd and 1 to 2% too small with Dy to Tm, against 0.5% too large with Y, La or Lu.", "The gap in r²SCAN+rVV10 is typically 20 to 30% too narrow, by our tests.", "With spin–orbit coupling a gap in r²SCAN+rVV10 is usually too narrow, so it needn't be nearer the real one than the gap without.", "Its values with spin–orbit coupling are our DFT code's without it, plus the changes that VASP finds in r²SCAN, since our DFT code can't add it with our PAW files that hold 4f electrons in the core."], "structure": {"cell": {"a": 4.483, "b": 15.987, "c": 11.756}, "sites": [["Rb", "4c", 0, 0.2527, 0.25], ["Dy", "4a", 0, 0, 0], ["Mg", "4c", 0, 0.5377, 0.25], ["Te", "4c", 0, 0.9331, 0.25], ["Te", "8f", 0, 0.3715, 0.552]], "relaxed_in": "r²SCAN+rVV10", "before_relaxation": {"source": "a calculated one from the Alexandria database", "space_group": "Cmcm", "cell": {"a": 4.527, "b": 16.646, "c": 11.855}, "sites": [["Rb", "4c", 0, 0.2497, 0.25], ["Dy", "4a", 0, 0, 0], ["Mg", "4c", 0, 0.5325, 0.25], ["Te", "4c", 0, 0.9314, 0.25], ["Te", "8f", 0, 0.377, 0.554]]}}, "values": {"formation_energy_eV_per_atom": -1.434, "energy_above_hull_meV_per_atom": 9, "band_gap_eV": 1.97, "gap_is_direct": false, "least_direct_gap_eV": 2.08, "density_g_per_cm3": 5.16, "volume_Å3_per_atom": 35.11, "magnetic_order_without_4f_moments": "none", "formation_energy_with_spin_orbit_eV_per_atom": -1.42, "band_gap_with_spin_orbit_eV": 1.72, "least_direct_gap_with_spin_orbit_eV": 1.82, "dimensions_of_bonding": 3, "is_polar": false, "nearest_neighbours_Å": {"Mg–Te": 2.74, "Dy–Te": 3.1, "Rb–Te": 3.65}, "neighbours": {"Rb": "8 Te (2 at 3.65, 4 at 3.79 and 2 at 4.03 Å)", "Dy": "6 Te (4 at 3.10 and 2 at 3.13 Å) [DyTe₆ octahedron]", "Mg": "4 Te (2 at 2.74 and 2 at 2.80 Å) [MgTe₄ tetrahedron, angles 107 to 116°]", "Te1": "2 Mg at 2.80 Å (107° apart), 2 Dy at 3.13 Å and 2 Rb at 3.65 Å", "Te2": "1 Mg at 2.74 Å, 2 Dy at 3.10 Å and 3 Rb (2 at 3.79 and 1 at 4.03 Å)"}, "shortest_distances_of_other_pairs_Å": {"Dy–Mg": 3.75}, "lowest_mixture_of_other_formulas": [{"formula": "RbDyTe2", "space_group": "R-3m", "share_of_atoms": 0.667, "formation_energy_eV_per_atom": -1.65, "structure_is_by_analogy": true}, {"formula": "MgTe", "space_group": "P6_3mc", "share_of_atoms": 0.333, "formation_energy_eV_per_atom": -1.029, "structure_is_from": "the Materials Project"}], "energy_above_that_mixture_meV_per_atom": 9}, "notes_on_the_results": {"notes": ["Through its 6 Te, Dy shares edges with 2 Dy and 4 Mg, and corners with 2 Dy (Dy–Te–Dy 140°). Through its 4 Te, Mg shares edges with 4 Dy, and corners with 2 Mg (Mg–Te–Mg 107°). That count leaves out Rb.", "No moments survive from a start with parallel spins.", "The band gap is indirect, from Γ to the zone-boundary point k = (0, 1, 0). The least direct gap lies at the zone-boundary point k = (0, 1, 0). Here k is in the reciprocal axes of the conventional cell.", "In VASP's r²SCAN, the gap with spin–orbit coupling is 1.77 eV, against 2.01 eV without it. Its band edges weren't searched for again with spin–orbit coupling, so its gap with that may be too wide."], "on_the_method": {"known_error": "On compounds with a large volume per atom in our tests, it missed measured formation enthalpies by 0.06 eV per atom and volumes by 1.7% on average. Its competing phases and elements may have used any of our builds. Put on one zero, their energies agreed within 0.13 meV per atom in nine of ten, but about one magnetic run in fifty ended in another state."}}, "run_times": {"relaxation_and_ground_state": ["The learned potential PET-OMat, first guess at the structure, which DFT may not use (12 atoms): 12 s on 4 vCPUs (AMD EPYC).", "Our DFT code, r²SCAN+rVV10 single point (12 atoms, 24 k-points, spin-polarised): 48 s on 4 vCPUs (Intel Xeon).", "Our DFT code, r²SCAN+rVV10 relaxation (12 atoms, 24 k-points, 8 steps): 47 s on 4 vCPUs (Intel Xeon).", "Our DFT code, r²SCAN+rVV10 relaxation (12 atoms, 120 k-points, 2 steps): 5 s on 16 vCPUs (AMD EPYC).", "Our DFT code, r²SCAN+rVV10 single point with band energies (12 atoms, 24 k-points, bands at 49 k-points): 12 s on 16 vCPUs (Intel Xeon).", "Our DFT code, r²SCAN+rVV10 single point with band energies (12 atoms, 24 k-points, bands at 8 k-points): 28 s on 4 vCPUs (Intel Xeon)."]}}